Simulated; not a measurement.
{"formula": "CsNaAgBr3", "space_group": "P2_1/m", "property": "spin–orbit splittings at the band edges", "method": {"name": "r²SCAN with spin–orbit coupling", "program": "dft", "known_error": "In our tests on 11 semiconductors with no atom heavier than tellurium, r²SCAN's split-off energies were typically 5% under the measured ones (in Carrier and Wei, arXiv:cond-mat/0403409), while its gaps are usually too narrow, and its spin splittings have had only one test against measurement (Sakano et al., arXiv:1205.3005)."}, "notes": ["The bands, and so the gap, were made self-consistent with spin–orbit coupling, with no atom moved.", "The crystal has an inversion, which with time reversal keeps every level twofold, so no band's spins are split.", "The remaining notes are on the crystal's structure and ground state.", "r²SCAN+rVV10 puts Cu's and Ag's filled d levels too high, so such a compound's gap is typically 1 to 2 eV too narrow, and can close."], "structure": {"cell": {"a": 9.264, "b": 4.419, "c": 10.129, "beta": 108.96}, "sites": [["Cs", "2e", 0.2187, 0.25, 0.2434], ["Na", "2e", 0.6618, 0.25, 0.1304], ["Ag", "2e", 0.0823, 0.25, 0.5943], ["Br", "2e", 0.1097, 0.25, 0.8638], ["Br", "2e", 0.5259, 0.25, 0.8322], ["Br", "2e", 0.7699, 0.25, 0.459]], "relaxed_in": "r²SCAN+rVV10", "starting_structure": "a calculated one from the Alexandria database"}, "values": {"r²SCAN_gap_without_the_coupling_eV": 2.95, "r²SCAN_gap_with_the_coupling_eV": 2.86, "valence_top_at": "Γ", "conduction_bottom_at": "Γ", "valence_spin_splitting_meV": 0, "valence_spin_splitting_coefficient_α_eV_Å": 0, "conduction_spin_splitting_meV": 0, "conduction_spin_splitting_coefficient_α_eV_Å": 0}, "ground_state": {"method": "r²SCAN+rVV10", "program": "dft", "energy_above_hull_meV_per_atom": 35, "magnetic_order": "none"}, "notes_on_the_results": {"notes": ["Without the coupling, neither edge is a threefold level that lies clear of the other bands, so no split-off energy is given."]}, "run_times": {"this_property": ["r²SCAN single point, 2 runs (12 atoms): 7 s (30 k-points) and 12 s (100 k-points) on 4 vCPUs (AMD EPYC).", "r²SCAN single point with band energies (12 atoms, 30 k-points, bands at 68 k-points): 9 s on 16 vCPUs (Intel Xeon).", "r²SCAN single point with band energies (12 atoms, 30 k-points, bands at 5 k-points): 7 s on 4 vCPUs (AMD EPYC).", "r²SCAN+SOC single point with band energies (12 atoms, 30 k-points, with a search for the band edges over many further k-points): 30 s on 16 vCPUs (Intel Xeon).", "Together these used 12 vCPU-minutes."]}}